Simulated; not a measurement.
{"formula": "NiPtBi4", "space_group": "P2/m", "property": "relaxed structure and formation energy", "method": {"name": "r²SCAN+rVV10", "program": "dft", "known_error": "On layered crystals in our tests, it missed measured formation enthalpies by 0.08 eV per atom and volumes by 1.9% on average. Its competing phases and elements may have used any of our builds. Put on one zero, their energies agreed within 0.13 meV per atom in nine of ten, but about one magnetic run in fifty ended in another state."}, "notes": ["A learned potential took the relaxation's first steps, and DFT finished it. No distortion of lower symmetry was looked for, except any that an order of spins or orbitals brings, so the crystal may be unstable against one.", "The values with spin–orbit coupling rest on a further run, with no atom moved. All the others leave it out. In our tests on four compounds of Pb, formation energies lay 0.12 eV per atom below measured enthalpies on average without the coupling, and 0.03 below with it.", "The hull is built from a list of measured and predicted phases of these elements, in the same method. Most of those were relaxed by a learned potential and then loosely by DFT, which in a few left the potential's cell as it was.", "In our tests the cohesive energies of 22 transition metals missed by 0.4 eV per atom on average, and a compound carries its elements' errors in proportion.", "Without spin–orbit coupling, which lowers free atoms of Tl, Pb, Bi and Po, the cohesive energy is too high.", "The states at the Fermi level are averaged over about 0.1 eV.", "A label such as Bi1 counts that element's sites, in the structure's order.", "The formation energy is relative to ferromagnetic fcc Ni, fcc Pt and rhombohedral Bi.", "Our list of phases has no other structure of this formula, so none was compared."], "structure": {"cell": {"a": 5.448, "b": 4.026, "c": 7.009, "beta": 90.28}, "sites": [["Ni", "1a", 0, 0, 0], ["Pt", "1f", 0, 0.5, 0.5], ["Bi", "2m", 0.2556, 0, 0.3183], ["Bi", "2n", 0.24, 0.5, 0.849]], "relaxed_in": "r²SCAN+rVV10", "before_relaxation": {"source": "a calculated one from the Alexandria database", "space_group": "P2/m", "cell": {"a": 5.509, "b": 4.091, "c": 7.114, "beta": 90.19}, "sites": [["Ni", "1a", 0, 0, 0], ["Pt", "1f", 0, 0.5, 0.5], ["Bi", "2m", 0.2538, 0, 0.3178], ["Bi", "2n", 0.2394, 0.5, 0.8481]]}}, "values": {"formation_energy_eV_per_atom": -0.091, "energy_above_hull_meV_per_atom": 47, "cohesive_energy_eV_per_atom": 3.63, "band_gap_eV": 0.0, "states_at_fermi_level_per_eV_per_atom": 0.48, "unenhanced_sommerfeld_coefficient_mJ_per_K2_per_mol_of_atoms": 1.14, "density_g_per_cm3": 11.77, "volume_Å3_per_atom": 25.62, "magnetic_order": "none", "formation_energy_with_spin_orbit_eV_per_atom": -0.045, "band_gap_with_spin_orbit_eV": 0.0, "states_at_fermi_level_with_spin_orbit_per_eV_per_atom": 0.57, "dimensions_of_bonding": 2, "is_polar": false, "nearest_neighbours_Å": {"Ni–Bi": 2.62, "Pt–Bi": 2.76}, "neighbours": {"Ni": "6 Bi (2 at 2.62 and 4 at 2.63 Å) [octahedron, angles 80 to 100°]", "Pt": "6 Bi (4 at 2.76 and 2 at 2.77 Å) [octahedron, angles 80 to 100°]", "Bi1": "1 Ni at 2.62 Å and 2 Pt at 2.76 Å", "Bi2": "2 Ni at 2.63 Å, 1 Pt at 2.77 Å and 1 Bi at 3.37 Å"}, "lowest_mixture_of_other_formulas": [{"formula": "NiBi2", "space_group": "Pnnm", "share_of_atoms": 0.5, "formation_energy_eV_per_atom": -0.003, "structure_is_by_analogy": true}, {"formula": "PtBi2", "space_group": "Pbca", "share_of_atoms": 0.5, "formation_energy_eV_per_atom": -0.274, "structure_is_from": "the Materials Project"}], "energy_above_that_mixture_meV_per_atom": 47}, "notes_on_the_results": {"notes": ["The strongest bonds, judged by their lengths, form layers, and the shortest contact between those is Bi–Bi at 3.53 Å.", "No lower state came from starting with parallel or opposed spins."]}, "run_times": {"relaxation_and_ground_state": ["The learned potential PET-OMat, first guess at the structure, which DFT may not use (6 atoms): 8 s on 4 vCPUs (AMD EPYC).", "r²SCAN+rVV10 single point, 9 runs (6 atoms): from 6 s (240 k-points, light settings) to 30 s (200 k-points, spin-polarised, light settings) on 4 vCPUs, summing to 2.6 min.", "r²SCAN+rVV10 single point, 5 runs (12 atoms, spin-polarised, light settings): from 7 s to 23 s (both of those: 120 k-points) on 16 vCPUs, summing to 73 s.", "r²SCAN+rVV10 relaxation, 2 runs (6 atoms): 10 s (240 k-points, 7 steps) and 11 s (560 k-points, 6 steps) on 16 vCPUs (AMD EPYC).", "r²SCAN+rVV10 single point with band energies (6 atoms, 280 k-points, bands at 382 k-points): 13 s on 16 vCPUs (Intel Xeon).", "r²SCAN+rVV10 single point with density of states (6 atoms, 140 k-points, 1,120-point k-mesh for the density of states): 8 s on 16 vCPUs (AMD EPYC).", "r²SCAN+rVV10+SOC single point with density of states (6 atoms, 140 k-points, 1,120-point k-mesh for the density of states): 41 s on 16 vCPUs (Intel Xeon).", "Together these used 52 vCPU-minutes."]}}